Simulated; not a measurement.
{"formula": "Rb2BaCdSb2", "space_group": "Pmc2_1", "property": "spin–orbit splittings at the band edges", "method": {"name": "r²SCAN with spin–orbit coupling", "program": "dft", "known_error": "In our tests on 11 semiconductors with no atom heavier than tellurium, r²SCAN's split-off energies were typically 5% under the measured ones (in Carrier and Wei, arXiv:cond-mat/0403409), while its gaps are usually too narrow, and its spin splittings have had only one test against measurement (Sakano et al., arXiv:1205.3005)."}, "notes": ["The bands, and so the gap, were made self-consistent with spin–orbit coupling, with no atom moved.", "The remaining notes are on the crystal's structure and ground state.", "Without spin–orbit coupling, a narrow gap in r²SCAN+rVV10 of a compound of Sb, Te, Hg or Tl can be too wide as well as too narrow.", "With spin–orbit coupling a gap in r²SCAN+rVV10 is usually too narrow, so it needn't be nearer the real one than the gap without."], "values": {"r²SCAN_gap_without_the_coupling_eV": 0.55, "r²SCAN_gap_with_the_coupling_eV": 0.41, "valence_top_at": "Γ", "conduction_bottom_at": "Γ", "valence_spin_splitting_meV": 0, "valence_spin_splitting_coefficient_α_eV_Å": 0.15, "conduction_spin_splitting_meV": 0, "conduction_spin_splitting_coefficient_α_eV_Å": 0.07}, "structure": {"cell": {"a": 5.118, "b": 10.149, "c": 8.528}, "sites": [["Rb", "2a", 0, 0.1588, 0], ["Rb", "2b", 0.5, 0.0755, 0.316], ["Ba", "2a", 0, 0.4544, 0.333], ["Cd", "2b", 0.5, 0.3279, 0.6801], ["Sb", "2a", 0, 0.1917, 0.5943], ["Sb", "2b", 0.5, 0.3926, 0.0448]], "relaxed_in": "r²SCAN+rVV10", "starting_structure": "a calculated one, made by putting other elements into a structure from the Materials Project or the Crystallography Open Database and relaxing it with the learned potential PET-OMat"}, "ground_state": {"method": "r²SCAN+rVV10", "program": "dft", "energy_above_hull_meV_per_atom": 0, "magnetic_order": "none"}, "notes_on_the_results": {"notes": ["Without the coupling, neither edge is a threefold level that lies clear of the other bands, so no split-off energy is given.", "Spins at the valence edge: the band's two branches lie within 1 meV of each other. Near Γ they part by 2αk, with a linear coefficient α of 0.15 eV Å along [1 0 0] and next to nothing across it. The spins keep mostly to one axis, along [0 1 0]. Their component along it makes up 100% of their squared length, with each direction of k weighted by its splitting squared. But the spin–orbit field that splits the branches keeps less to one axis than the spins do, since they follow it more fully along some axes than along others. The field's share, which is the largest α² over the sum of α² along α's three principal axes, is 93%, and counts as the overall share. Rashba's pattern makes up 48% of the spins' squared length, with the same weights.", "Spins at the conduction edge: the band's two branches lie within 1 meV of each other. Near Γ they part by 2αk, with a linear coefficient α of 0.07 eV Å along [1 0 0], 0.05 along [0 1 0], and next to nothing at right angles to both. The spins circle round the point at right angles to k, in Rashba's pattern. Their component along any one axis makes up at most 65% of their squared length, with each direction of k weighted by its splitting squared. Rashba's pattern makes up 98% of the spins' squared length, with the same weights."]}, "run_times": {"this_property": ["r²SCAN single point, 2 runs (12 atoms): 21 s (24 k-points) and 52 s (90 k-points) on 4 vCPUs (Intel Xeon).", "r²SCAN single point with band energies (12 atoms, 48 k-points, bands at 91 k-points): 31 s on 16 vCPUs (Intel Xeon).", "r²SCAN single point with band energies (12 atoms, 48 k-points, bands at 16 k-points): 46 s on 4 vCPUs (Intel Xeon).", "r²SCAN+SOC single point with band energies (12 atoms, 32 k-points, with a search for the band edges over many further k-points): 3.0 min on 16 vCPUs (Intel Xeon).", "Together these used 63 vCPU-minutes."]}}